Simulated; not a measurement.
{"material": "amorphous SiO₂/largely crystalline HfO₂ with an oxide layer of 75% Ta and 25% Mg", "family": "dipole layers between amorphous silica and largely crystalline hafnia", "design": {"dopant": "Mg", "codopant": "Ta", "share": 75}, "added_cations_1e14_per_cm2": {"Mg": 1.81, "Ta": 5.44}, "method": "Learned potentials made this structure. NEP89 quenched the two films, and PET-MAD relaxed them, and then, with every mass set to 25 u, melted the middle of the stack at 5000 K, held it at 3200 K for 4.5 ps, cooled it to 1400 K in 9 ps and then to 100 K, and relaxed it. r²SCAN at 500 eV (PAW, Γ point, dipole correction) then relaxed it for up to 12 steps, towards 0.12 eV/Å. Atoms tagged 0 stayed where the potentials put them, and those tagged 2 moved as one body. The undoped stacks' and crystalline oxides' values were calculated beforehand in the DFT code, with the same PAW files. A threshold shift is the vacuum step of a blank, which is the same stack with a layer of HfO₂, less this stack's.", "check_against_measurements": "This method missed its check: for six elements, differences between mean shifts were 0.32 V off, where 0.25 was allowed and predicting no change gives 0.44. That supports a large change's direction, and not its size. The other quantities are unchecked.", "limits": "There is no silicon channel, gate metal or fixed charge, and the layer was put at the interface by hand. The potentials have no explicit long-range electrostatics. PET-MAD's energies favour large dipoles more than r²SCAN's do, so it probably exaggerates differences between layers. The slab's free faces can set its gap. The melt's height is fixed by an assumed volume for each oxide, which the added thickness mostly repeats.", "note": "This is one small glass. Its step scatters from glass to glass by 0.6 to 1.2 V, depending on the layer, so only the mean of many is a prediction. A state's shares are as the DFT code divides it among the atoms, and another division would give other shares.", "zero_of_the_shifts": "The blank only adds HfO₂ to HfO₂, which should shift nothing, yet its vacuum step lies 0.26 ± 0.05 V from that of the stack with no layer, for an unknown cause. So the zero of these shifts is unsure by about that much, and those from the blank were mostly more negative than the measured ones. This layer's mean shift is negative from the blank and positive from the stack with no layer, so the calculation doesn't show which way it moves a threshold.", "threshold_shift_of_all_cells_V": {"mean": -0.148, "standard_error": 0.067, "cells": 127, "mean_from_the_stack_with_no_layer": 0.116}, "r2SCAN": {"vacuum_step_hafnia_less_silica_eV": -2.041, "slab_gap_eV": 3.07, "highest_filled_state_shares": {"O": 0.95, "Si": 0.03, "Hf": 0.0, "Ta": 0.0, "Mg": 0.01}, "lowest_empty_state_shares": {"O": 0.36, "Si": 0.0, "Hf": 0.14, "Ta": 0.49, "Mg": 0.0}, "threshold_shift_V": 0.613, "largest_force_left_eV_per_angstrom": 0.076, "dopants": {"Mg": {"effective_coordination_number": 3.66, "oxygen_bond_angstrom": 1.966, "share_of_its_oxygens_on_Si": 0.71, "share_of_its_oxygens_on_Hf": 0.14}, "Ta": {"effective_coordination_number": 5.11, "oxygen_bond_angstrom": 1.95, "share_of_its_oxygens_on_Si": 0.3, "share_of_its_oxygens_on_Hf": 0.63}}, "Si_O_Si_bridges": 39, "oxygens_on_one_Si": 18, "O_O_bonds": 0}, "structure_from_the_learned_potentials": {"cell_angstrom": [10.5, 10.5, 29.0], "elements": "O Si Si Si O O O Si O O O Si Si O Si O Si Si Si O Si O O Si O O O Si Si O O O O O Si O O Si O O Si O O O O Si O O Si O O O O Si O Si O O O Si Si O O Si O O O O O O O O O O O O O O O Hf O O O Hf O O O Hf O O Hf O Hf O O O O Hf O O O Hf O O Hf O O Hf Hf Hf O O O Hf O Hf O O O O O Hf Hf Hf Hf O O O Hf Hf O O Hf O O O Hf Hf Hf O Hf O O O Ta Ta O O O Mg O O O O Mg O O O Ta Ta O Ta O O O O O O Ta", "tags": "0011110000011011100100011010011000111010011111001101010011111000110111101221211111121212122121112112222112212112212122121212211112221222112122211111111111111111111111111", "positions_angstrom": [[3.377, 3.662, 5.703], [4.443, 4.417, 6.687], [6.766, 6.083, 8.882], [9.761, 9.833, 12.474], [6.114, 7.555, 12.336], [2.416, 8.103, 11.696], [4.053, 10.207, 8.152], [3.452, 9.07, 7.149], [10.32, 10.194, 5.517], [0.429, 7.787, 6.8], [9.6, 4.135, 7.015], [5.508, 8.106, 13.746], [4.949, 0.413, 9.395], [0.727, 4.237, 5.06], [4.803, 4.386, 18.269], [5.357, 1.977, 9.065], [1.021, 7.684, 11.13], [1.226, 7.245, 8.148], [0.24, 4.218, 8.133], [4.327, 4.169, 13.545], [5.361, 7.169, 6.632], [0.87, 9.965, 7.972], [9.397, 2.346, 5.026], [7.106, 6.374, 11.858], [0.407, 1.616, 9.781], [4.699, 8.564, 6.245], [8.311, 1.904, 10.359], [9.644, 3.925, 5.428], [10.428, 0.563, 8.647], [10.272, 8.457, 11.784], [9.129, 10.255, 9.217], [4.219, 6.012, 6.564], [7.773, 5.666, 7.659], [6.551, 6.678, 5.64], [1.377, 1.327, 13.01], [6.114, 4.681, 9.442], [9.985, 3.942, 9.527], [0.819, 9.331, 6.472], [5.746, 0.735, 15.709], [2.749, 7.837, 7.987], [1.814, 3.294, 5.906], [8.324, 10.177, 11.747], [4.111, 0.453, 17.933], [2.289, 2.572, 12.44], [6.465, 5.011, 12.466], [3.885, 2.993, 12.448], [6.019, 4.172, 6.294], [0.948, 5.666, 8.245], [7.978, 0.267, 10.256], [4.034, 0.3, 10.664], [9.992, 1.498, 7.394], [0.807, 6.045, 11.509], [1.41, 1.772, 5.496], [4.986, 3.491, 9.469], [2.364, 9.515, 6.021], [7.235, 5.285, 6.15], [4.316, 7.223, 14.406], [4.828, 9.552, 13.455], [0.712, 7.797, 9.559], [9.77, 2.608, 10.432], [5.89, 4.559, 13.925], [4.112, 3.984, 8.212], [5.928, 7.349, 8.159], [10.37, 1.303, 5.812], [7.395, 6.616, 10.281], [2.465, 5.225, 16.286], [1.483, 3.366, 7.504], [9.936, 3.307, 11.922], [6.508, 10.356, 9.713], [8.619, 6.218, 12.501], [4.297, 3.471, 10.954], [8.346, 4.826, 5.033], [7.001, 1.156, 18.119], [3.406, 5.282, 22.156], [10.404, 0.031, 22.153], [2.003, 1.559, 17.835], [6.904, 7.809, 21.966], [3.458, 3.487, 18.76], [3.266, 9.731, 15.878], [3.328, 1.51, 19.587], [5.52, 9.002, 19.258], [0.795, 10.449, 16.289], [1.506, 7.487, 15.608], [10.405, 3.808, 23.542], [8.651, 1.155, 20.255], [8.653, 2.514, 23.914], [5.998, 4.067, 19.288], [1.655, 1.144, 22.436], [4.634, 1.678, 13.079], [5.154, 7.766, 23.922], [3.406, 3.806, 23.539], [7.365, 6.502, 18.07], [5.156, 1.143, 22.436], [0.26, 9.354, 18.569], [2.84, 8.138, 17.865], [3.188, 2.015, 15.327], [3.403, 2.555, 21.953], [6.903, 2.368, 19.843], [5.134, 6.735, 20.372], [1.659, 4.954, 23.973], [3.405, 0.028, 22.15], [8.655, 6.4, 22.453], [1.654, 2.514, 23.907], [0.058, 4.183, 18.833], [2.709, 3.239, 16.768], [8.655, 10.211, 23.97], [10.406, 5.284, 22.161], [5.757, 9.868, 17.379], [10.404, 9.063, 23.549], [10.286, 2.499, 19.807], [2.732, 9.894, 19.601], [5.155, 2.513, 23.908], [10.397, 2.559, 21.955], [0.459, 5.912, 16.088], [5.155, 4.953, 23.972], [8.851, 10.288, 18.515], [10.396, 7.81, 21.967], [8.652, 7.768, 23.928], [7.713, 9.159, 17.278], [6.904, 2.557, 21.954], [4.384, 5.886, 17.906], [8.654, 1.147, 22.439], [6.883, 7.618, 19.776], [5.157, 6.395, 22.45], [6.906, 3.806, 23.541], [5.041, 3.51, 16.872], [8.5, 3.701, 20.047], [8.646, 1.675, 15.733], [6.891, 2.532, 16.282], [3.405, 9.062, 23.545], [6.907, 5.282, 22.158], [1.656, 10.209, 23.967], [10.399, 7.708, 19.7], [5.154, 10.209, 23.968], [1.652, 7.767, 23.92], [8.657, 4.955, 23.974], [3.564, 7.01, 16.264], [3.541, 7.967, 19.813], [6.905, 9.061, 23.548], [5.4, 8.005, 16.72], [1.655, 6.396, 22.45], [6.906, 0.029, 22.153], [3.403, 7.807, 21.965], [8.562, 8.878, 19.9], [7.221, 7.078, 16.091], [10.109, 5.104, 12.514], [10.196, 6.462, 18.052], [8.97, 6.605, 15.764], [9.901, 9.64, 14.035], [1.16, 9.242, 14.71], [0.664, 3.452, 16.394], [0.3, 0.59, 12.051], [0.202, 5.127, 14.221], [2.382, 0.093, 13.49], [3.462, 9.613, 11.942], [0.556, 1.856, 14.29], [9.904, 1.492, 18.058], [5.202, 1.386, 20.331], [2.268, 10.047, 17.579], [8.826, 5.025, 18.673], [1.733, 7.017, 20.233], [4.185, 0.597, 14.576], [6.873, 8.271, 14.645], [1.499, 1.592, 20.378], [6.658, 3.259, 14.486], [8.045, 3.94, 17.326], [8.722, 6.376, 20.25], [6.286, 5.669, 15.143], [10.443, 1.709, 16.071]]}, "structure_after_r2SCAN": {"cell_angstrom": [10.5, 10.5, 29.0], "elements": "O Si Si Si O O O Si O O O Si Si O Si O Si Si Si O Si O O Si O O O Si Si O O O O O Si O O Si O O Si O O O O Si O O Si O O O O Si O Si O O O Si Si O O Si O O O O O O O O O O O O O O O Hf O O O Hf O O O Hf O O Hf O Hf O O O O Hf O O O Hf O O Hf O O Hf Hf Hf O O O Hf O Hf O O O O O Hf Hf Hf Hf O O O Hf Hf O O Hf O O O Hf Hf Hf O Hf O O O Ta Ta O O O Mg O O O O Mg O O O Ta Ta O Ta O O O O O O Ta", "tags": "0011110000011011100100011010011000111010011111001101010011111000110111101221211111121212122121112112222112212112212122121212211112221222112122211111111111111111111111111", "positions_angstrom": [[3.377, 3.662, 5.703], [4.443, 4.417, 6.687], [6.767, 6.083, 8.875], [9.741, 9.844, 12.472], [6.119, 7.522, 12.331], [2.378, 8.147, 11.712], [4.053, 10.207, 8.152], [3.452, 9.07, 7.149], [10.32, 10.194, 5.517], [0.429, 7.787, 6.8], [9.6, 4.135, 7.015], [5.503, 8.082, 13.73], [4.956, 0.423, 9.379], [0.727, 4.237, 5.06], [4.82, 4.315, 18.239], [5.379, 1.981, 9.042], [0.997, 7.702, 11.126], [1.226, 7.245, 8.148], [0.24, 4.218, 8.133], [4.345, 4.151, 13.521], [5.361, 7.169, 6.632], [0.87, 9.965, 7.972], [9.397, 2.346, 5.026], [7.121, 6.355, 11.844], [0.406, 1.615, 9.785], [4.699, 8.564, 6.245], [8.303, 1.908, 10.35], [9.644, 3.925, 5.428], [10.428, 0.563, 8.647], [10.238, 8.469, 11.768], [9.132, 10.258, 9.228], [4.219, 6.012, 6.564], [7.773, 5.666, 7.659], [6.551, 6.678, 5.64], [1.374, 1.329, 13.005], [6.116, 4.684, 9.442], [9.98, 3.943, 9.526], [0.819, 9.331, 6.472], [5.74, 0.687, 15.689], [2.749, 7.837, 7.987], [1.814, 3.294, 5.906], [8.308, 10.198, 11.752], [4.112, 0.401, 17.923], [2.286, 2.573, 12.434], [6.492, 4.983, 12.447], [3.886, 2.984, 12.425], [6.019, 4.172, 6.294], [0.948, 5.666, 8.245], [7.972, 0.273, 10.254], [4.042, 0.343, 10.654], [9.992, 1.498, 7.394], [0.811, 6.068, 11.516], [1.41, 1.772, 5.496], [4.997, 3.49, 9.454], [2.364, 9.515, 6.021], [7.235, 5.285, 6.15], [4.311, 7.197, 14.385], [4.822, 9.528, 13.426], [0.706, 7.805, 9.554], [9.763, 2.608, 10.423], [5.913, 4.516, 13.898], [4.112, 3.984, 8.212], [5.928, 7.349, 8.159], [10.37, 1.303, 5.812], [7.411, 6.605, 10.273], [2.449, 5.178, 16.259], [1.483, 3.366, 7.504], [9.943, 3.298, 11.912], [6.506, 10.36, 9.708], [8.631, 6.212, 12.498], [4.295, 3.459, 10.935], [8.346, 4.826, 5.033], [6.994, 1.09, 18.092], [3.388, 5.17, 22.137], [10.387, -0.081, 22.134], [1.996, 1.499, 17.822], [6.887, 7.697, 21.946], [3.475, 3.422, 18.741], [3.283, 9.694, 15.862], [3.323, 1.448, 19.574], [5.514, 8.92, 19.232], [0.804, 10.389, 16.274], [1.503, 7.45, 15.592], [10.388, 3.696, 23.522], [8.637, 1.05, 20.239], [8.636, 2.402, 23.894], [6.003, 3.984, 19.27], [1.638, 1.032, 22.416], [4.63, 1.667, 13.064], [5.137, 7.654, 23.902], [3.388, 3.694, 23.519], [7.365, 6.425, 18.045], [5.14, 1.032, 22.416], [0.243, 9.26, 18.561], [2.844, 8.079, 17.842], [3.198, 1.984, 15.34], [3.386, 2.443, 21.933], [6.889, 2.273, 19.82], [5.112, 6.652, 20.349], [1.642, 4.842, 23.953], [3.388, -0.084, 22.13], [8.638, 6.288, 22.434], [1.637, 2.402, 23.887], [0.072, 4.1, 18.868], [2.685, 3.206, 16.768], [8.638, 10.099, 23.95], [10.389, 5.172, 22.141], [5.746, 9.812, 17.357], [10.387, 8.952, 23.529], [10.283, 2.399, 19.789], [2.733, 9.827, 19.58], [5.138, 2.401, 23.888], [10.38, 2.447, 21.935], [0.456, 5.876, 16.054], [5.138, 4.841, 23.952], [8.849, 10.194, 18.504], [10.379, 7.699, 21.947], [8.635, 7.656, 23.908], [7.703, 9.091, 17.256], [6.886, 2.445, 21.934], [4.397, 5.81, 17.858], [8.637, 1.035, 22.419], [6.857, 7.528, 19.75], [5.14, 6.284, 22.43], [6.889, 3.694, 23.522], [5.062, 3.438, 16.85], [8.491, 3.596, 20.019], [8.642, 1.592, 15.714], [6.895, 2.47, 16.243], [3.388, 8.95, 23.525], [6.89, 5.17, 22.138], [1.639, 10.097, 23.947], [10.382, 7.612, 19.676], [5.137, 10.097, 23.948], [1.635, 7.656, 23.9], [8.64, 4.843, 23.954], [3.564, 6.955, 16.239], [3.524, 7.907, 19.793], [6.888, 8.95, 23.528], [5.388, 7.951, 16.708], [1.638, 6.285, 22.43], [6.889, -0.083, 22.134], [3.386, 7.695, 21.945], [8.542, 8.777, 19.873], [7.22, 7.033, 16.074], [10.117, 5.096, 12.494], [10.19, 6.371, 18.037], [8.974, 6.591, 15.744], [9.892, 9.639, 14.031], [1.152, 9.199, 14.674], [0.639, 3.389, 16.414], [0.297, 0.587, 12.051], [0.212, 5.095, 14.204], [2.387, 0.1, 13.485], [3.463, 9.634, 11.909], [0.564, 1.851, 14.291], [9.898, 1.406, 18.048], [5.193, 1.298, 20.317], [2.281, 9.989, 17.544], [8.829, 4.932, 18.66], [1.718, 6.946, 20.206], [4.188, 0.578, 14.546], [6.847, 8.252, 14.652], [1.493, 1.495, 20.365], [6.678, 3.213, 14.454], [8.053, 3.871, 17.298], [8.702, 6.275, 20.236], [6.292, 5.626, 15.113], [10.435, 1.646, 16.063]]}, "run_times": ["melt and quench of 2 cells with the learned potential PET-MAD, 64 runs (169 atoms): 2,224 to 4,476 s each on 4 vCPUs (AMD EPYC, Intel Xeon).", "r²SCAN relaxation, 128 runs (169 atoms): 119 to 1,225 s each on 16 vCPUs (AMD EPYC, Intel Xeon).", "HSE06 single point, 4 runs (169 atoms): 440 to 830 s each on 16 vCPUs (AMD EPYC, Intel Xeon)."]}